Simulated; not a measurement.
{"formula": "AgI4", "space_group": "P1", "property": "refractive index and optical absorption", "method": {"name": "r²SCAN+rVV10 by independent particles, moved to HSE06's gap, without excitons, local fields, phonons or spin–orbit coupling", "program": "dft", "known_error": "In our tests on 54 crystals with direct gaps over 1.2 eV, it missed the refractive index measured below the gap by 3% on average, while Abbe numbers were about a quarter too high, and absorption near the edge was often only half the measured."}, "notes": ["Local fields, which are strong in a molecule or a molecular ion, would lower the index most along its bonds, and can halve the birefringence. If p, d or f levels of I form a band edge, spin–orbit coupling mixes them, which can brighten a weak or forbidden transition, though not one that parity forbids, and can shrink the spread between polarisations.", "The onsets share the error of HSE06's gap. In our tests on 80 compounds of Cu or Ag, HSE06 missed the measured gap by 0.35 eV on average, and was usually too narrow.", "Coordinates of k are in the reciprocal axes of the conventional cell.", "The remaining notes are on the crystal's structure and ground state.", "r²SCAN+rVV10 puts Cu's and Ag's filled d levels too high, so such a compound's gap is typically 1 to 2 eV too narrow, and can close.", "With spin–orbit coupling a gap in r²SCAN+rVV10 is usually too narrow, so it needn't be nearer the real one than the gap without."], "caution": "Some of these results are doubtful; see the notes after them.", "structure": {"cell": {"a": 4.486, "b": 7.81, "c": 11.791, "alpha": 79.81, "beta": 71.98, "gamma": 85}, "sites": [["Ag", "1a", 0, 0, 0], ["Ag", "1a", 0.1752, 0.8215, 0.5138], ["I", "1a", 0.127, 0.6956, 0.8912], ["I", "1a", 0.5178, -0.1193, 0.6655], ["I", "1a", 0.2597, 0.4726, 0.4743], ["I", "1a", 0.8764, 0.3377, 0.7101], ["I", "1a", 0.495, 0.2117, 0.9671], ["I", "1a", 0.7302, 0.5283, 0.1366], ["I", "1a", 0.8772, 0.8184, 0.2445], ["I", "1a", 1.0293, 1.097, 0.35]], "relaxed_in": "r²SCAN+rVV10", "starting_structure": "a calculated one from the Alexandria database"}, "values": {"refractive_index_at_long_wavelengths": 2.71, "electronic_permittivity": 7.65, "refractive_index_at_589_nm": 3.62, "refractive_index_at_589_nm_by_polarisation": {"at 33° from a": 2.14, "at 30° from b": 3.96, "at 40° from c": 4.76}, "birefringence_at_long_wavelengths": 1.34, "birefringence_at_589_nm": 2.62, "abbe_number": null, "onset_of_direct_absorption_at_1_per_μm_eV": 1.99, "onset_above_band_gap_eV": 0.29, "onset_of_direct_absorption_at_10_per_μm_eV": 2.24, "direct_absorption_at_589_nm_per_μm": 3.6, "efficiency_of_an_ideal_solar_cell_0.5_μm_thick_by_direct_absorption_percent": 18.9}, "ground_state": {"method": "r²SCAN+rVV10", "program": "dft", "energy_above_hull_meV_per_atom": null, "magnetic_order": "none"}, "notes_on_the_results": {"notes": ["Every transition is moved up by 0.61 eV, which makes the least direct gap 1.97 eV, as in HSE06. The band gap in HSE06 is 1.70 eV, and without phonons nothing is absorbed between the two.", "The transition across r²SCAN+rVV10's least direct gap, at the zone-boundary point k = (0, 0, 0.5), is weak: its Kane energy 2|p|²/m is 0.26 eV, as a mean over polarisations. The first transition at that point whose mean Kane energy is 1 eV or more lies 0.56 eV higher.", "Some polarisation reaches 1 per μm at 1.97 eV, and at 2.17 eV all of them do, a spread of 0.20 eV. The first polarisation lies at 53° from c and the last at 37° from a, 86° apart.", "Up to 9 eV, the mean ε₂, smoothed by 0.1 eV, has peaks of 16 at 2.8 eV, 2.5 at 5.5 eV and 6.1 at 8.5 eV.", "Light of 589 nm lies above the direct gap, so the index there is the real part of a complex one, which we haven't tested and which can change fast with the wavelength. The mean index rises by 0.5050 from 656 to 486 nm, for an Abbe number of 5.2, which doesn't count, since the crystal absorbs at or near those wavelengths.", "The mean indices, the absorption, its onsets and the efficiency are from n and k averaged over the three principal polarisations, whose permittivities are the eigenvalues of the complex tensor. The electronic permittivity is the mean of those eigenvalues in the static limit, and so needn't be the mean index squared. At 589 nm the three polarisations have indices of 2.14, 3.96 and 4.76, and coefficients 4πk/λ of 0.83, 3.4 and 6.7 per μm. The onsets that are given for single polarisations are for linear ones, which needn't be these. Where the polarisations differ much, a real film or powder can be far from their mean, depending on its grains' size and orientation.", "Sunlight (AM1.5G) offers 22.6 mA/cm² above the band gap of 1.70 eV, of which a film 500 nm thick on a mirror, with no reflection at its front, absorbs 14.8 by direct transitions. With only the radiative loss of a perfect absorber with that gap, a film's efficiency would be 18.9%.", "Spin–orbit coupling, which is left out, narrows the least direct gap by 0.21 eV, and may move the onsets by as much. The absorption at 589 nm could then be much stronger.", "The remaining notes are on the crystal's structure and ground state.", "The crystal's relaxation moved far from the starting structure."]}, "run_times": {"this_property": ["HSE06 single point with band energies, 2 runs (10 atoms, 48 k-points): 24 s (bands at 5 k-points) and 30 s (bands at 1 k-point) on 32 vCPUs (AMD EPYC).", "r²SCAN+rVV10 single point with independent-particle optics (10 atoms, 48 k-points, 24-point k-mesh for the optics, 152 bands, k·p interpolation between the k-points): 2.8 min on 4 vCPUs (Intel Xeon).", "r²SCAN+rVV10 single point with independent-particle optics (10 atoms, 48 k-points, 1 k-point for the optics, 18 empty bands): 2.4 min on 4 vCPUs (Intel Xeon).", "Together these used 49 vCPU-minutes."]}}